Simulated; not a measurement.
{"formula": "MnSb2O6", "space_group": "P321", "property": "a calculation that gave no result", "of": {"calculation": "magnetocrystalline anisotropy", "settings": {"functional": "r2SCAN", "self-consistent": false}}, "method": {"name": "magnetocrystalline anisotropy, for the crystal as relaxed in r²SCAN+U (U = 1.7 eV on Mn)", "program": "dft"}, "notes": ["The remaining notes are on the crystal's structure and ground state.", "In our tests on oxides of divalent Mn or Ni, the gap in r²SCAN with a U was mostly too narrow, by up to 1.8 eV.", "r²SCAN+U can choose the wrong magnetic order, or give one to a crystal that really has none."], "caution": "The crystal's structure or ground state is in some doubt; see the notes after the results.", "structure": {"cell": {"a": 8.84, "c": 4.737}, "sites": [["Mn", "3e", 0.3681, 0, 0], ["Sb", "1a", 0, 0, 0], ["Sb", "2d", "1/3", "2/3", 0.4934], ["Sb", "3f", 0.6954, 0, 0.5], ["O", "6g", 0.104, 0.2128, 0.2366], ["O", "6g", 0.1174, 0.589, 0.2711], ["O", "6g", 0.2206, 0.7752, 0.7184]], "relaxed_in": "r²SCAN+U (U = 1.7 eV on Mn)", "starting_structure": "a measured one from the Crystallography Open Database"}, "ground_state": {"method": "r²SCAN+U", "program": "dft", "energy_above_hull_meV_per_atom": 0, "magnetic_order": "ferrimagnetic", "kind_of_order_is_decided_in_this_method": false}, "notes_on_the_results": {"notes": ["The anisotropy is not settled, since the spins' response to spin–orbit coupling comes out unstable. An unstable response may be the method's fault, or the calculated collinear order may be no minimum.", "The remaining notes are on the crystal's structure and ground state.", "The magnetic order is undecided, since the lowest states are too close to rank with confidence.", "The gap depends on the order: in r²SCAN+U and on the same k-points, another state, with opposed spins and no net moment, has a gap that is 0.20 eV wider."]}, "run_times": {"this_calculation": ["r²SCAN single point with force-theorem magnetic anisotropy, stopped by an error, 3 runs (27 atoms, 36 k-points, spin-polarised): 72 s to 2.1 min each on 16 vCPUs (AMD EPYC), summing to 4.9 min."]}}